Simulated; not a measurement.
{"formula": "MoFe2Pt3", "space_group": "P4/mmm", "property": "relaxed structure and formation energy", "method": {"name": "r²SCAN", "program": "our DFT code", "known_error": "On magnetic metals in our tests, it missed measured formation enthalpies by 0.08 eV per atom and volumes by 2% on average. Its competing phases and elements may have used any of our builds. Put on one zero, their energies agreed within 0.13 meV per atom in nine of ten, but about one magnetic run in fifty ended in another state."}, "notes": ["A learned potential took the relaxation's first steps, and DFT finished it. No distortion of lower symmetry was looked for, except any that an order of spins or orbitals brings, so the crystal may be unstable against one.", "The values with spin–orbit coupling rest on a further run, with no atom moved and the spins started along c. All the others leave it out. In our tests on six compounds, our DFT code and VASP differed by 0.01 eV per atom on average in the coupling's effect on the formation energy.", "The hull is built from a list of measured and predicted phases of these elements, in the same method. Most of those were relaxed by a learned potential and then loosely by DFT, which in a few left the potential's cell as it was.", "In our tests the cohesive energies of 22 transition metals missed by 0.4 eV per atom on average, and a compound carries its elements' errors in proportion.", "The states at the Fermi level are averaged over about 0.1 eV.", "A label such as Pt1 counts that element's sites, in the structure's order.", "The formation energy is relative to bcc Mo, ferromagnetic bcc Fe and fcc Pt.", "Our list of phases has no other structure of this formula, so none was compared.", "r²SCAN puts the magnetic metals Cr, Fe and Co too low in energy beside many of their compounds, so one that has been made can seem unstable, most of all where that element is among its competing phases. In our tests, the formation energies of CoSb, Co₂P, Zr₂Co, HfCo₂, FeGe, FeSi and Cr₃Si lay about 0.1 to 0.2 eV per atom above measured ones, but those of Pt's alloys with Cr or Fe (CrPt₃, FePt, FePt₃ and Fe₃Pt) lay about as far below.", "r²SCAN can give a metal moments that are too large, or that the real one lacks, and can choose the wrong order."], "structure": {"cell": {"a": 2.728, "c": 11.537}, "sites": [["Mo", "1a", 0, 0, 0], ["Fe", "2g", 0, 0, 0.3389], ["Pt", "1d", 0.5, 0.5, 0.5], ["Pt", "2h", 0.5, 0.5, 0.1735]], "relaxed_in": "r²SCAN", "before_relaxation": {"source": "a calculated one from the Alexandria database", "space_group": "P4/mmm", "cell": {"a": 2.75, "c": 11.544}, "sites": [["Mo", "1a", 0, 0, 0], ["Fe", "2g", 0, 0, 0.3388], ["Pt", "1d", 0.5, 0.5, 0.5], ["Pt", "2h", 0.5, 0.5, 0.1736]]}}, "values": {"formation_energy_eV_per_atom": -0.331, "energy_above_hull_meV_per_atom": 12, "cohesive_energy_eV_per_atom": 5.66, "band_gap_eV": 0.0, "states_at_fermi_level_per_eV_per_atom": 0.53, "unenhanced_sommerfeld_coefficient_mJ_per_K2_per_mol_of_atoms": 1.25, "density_g_per_cm3": 15.34, "volume_Å3_per_atom": 14.31, "magnetic_order": "antiferromagnetic", "kind_of_order_is_decided_in_this_method": true, "net_moment_μB_per_formula_unit": 0.0, "formation_energy_with_spin_orbit_eV_per_atom": -0.321, "band_gap_with_spin_orbit_eV": 0.0, "states_at_fermi_level_with_spin_orbit_per_eV_per_atom": 0.54, "dimensions_of_bonding": 3, "is_polar": false, "nearest_neighbours_Å": {"Fe–Pt": 2.68, "Mo–Mo": 2.73}, "neighbours": {"Mo": "4 Mo at 2.73 Å and 8 Pt at 2.78 Å [cuboctahedron]", "Fe": "8 Pt (4 at 2.68 and 4 at 2.71 Å) and 4 Fe at 2.73 Å [cuboctahedron]", "Pt1": "8 Fe at 2.68 Å and 4 Pt at 2.73 Å [cuboctahedron]", "Pt2": "4 Fe at 2.71 Å, 4 Pt at 2.73 Å and 4 Mo at 2.78 Å [cuboctahedron]"}, "shortest_distances_of_other_pairs_Å": {"Mo–Fe": 3.91}, "lowest_mixture_of_other_formulas": [{"formula": "FePt", "space_group": "P4/mmm", "share_of_atoms": 0.667, "formation_energy_eV_per_atom": -0.341, "structure_is_from": "the Materials Project"}, {"formula": "MoPt", "space_group": "Pmma", "share_of_atoms": 0.333, "formation_energy_eV_per_atom": -0.348, "structure_is_from": "the Materials Project"}], "energy_above_that_mixture_meV_per_atom": 12}, "run_times": {"relaxation_and_ground_state": ["The learned potential PET-OMat, first guess at the structure, which DFT may not use (6 atoms): 10 s on 4 vCPUs (AMD EPYC).", "Our DFT code, r²SCAN single point, 19 runs: from 7 s (6 atoms, 98 k-points, spin-polarised) to 31 s (12 atoms, 200 k-points, spin-polarised, light settings) on 4 vCPUs (AMD EPYC), summing to 5.6 min.", "Our DFT code, r²SCAN single point (24 atoms, 128 k-points, spin-polarised, light settings): 20 s on 16 vCPUs (AMD EPYC).", "Our DFT code, r²SCAN relaxation, 3 runs (spin-polarised): from 8 s (6 atoms, 484 k-points, 5 steps) to 23 s (12 atoms, 224 k-points, 5 steps) on 16 vCPUs (AMD EPYC), summing to 43 s.", "Our DFT code, r²SCAN single point (12 atoms, 200 k-points, spin-polarised, light settings): 32 s on 4 vCPUs (AMD EPYC).", "Our DFT code, r²SCAN single point with band energies (6 atoms, 972 k-points, bands at 241 k-points, spin-polarised): 20 s on 16 vCPUs (AMD EPYC).", "Our DFT code, r²SCAN single point with density of states (6 atoms, 363 k-points, 2,904-point k-mesh for the density of states, spin-polarised): 9 s on 16 vCPUs (AMD EPYC).", "Our DFT code, r²SCAN+SOC single point with density of states (6 atoms, 363 k-points, 2,904-point k-mesh for the density of states): 32 s on 16 vCPUs (AMD EPYC).", "Together these used 58 vCPU-minutes."]}}